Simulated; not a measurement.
{"formula": "Ti2AlO", "space_group": "P6_3/mmc", "property": "dilute substitutional solute", "of": {"solute": "S"}, "method": {"name": "r²SCAN supercell, relaxed in a fixed cell and corrected for its strain", "program": "dft", "known_error": "In pure non-magnetic metals, plain r²SCAN missed 22 measured heats of solution by 0.13 eV on average and up to 0.5, 32 changes of volume by 0.6 Å³ and up to 3.8, with transition metals' the worst, and 18 bindings with a vacancy by 0.07 eV and up to 0.2, and all three heats at saturation were 0.3 to 0.7 eV too high; no compound was checked."}, "notes": ["One atom of S took the place of one of O or Al or Ti in a supercell of 96 atoms that repeats every 10.0 Å, and the atoms were relaxed in the fixed cell. Each of three unlike sites was calculated."], "caution": "Some of these results are doubtful; see the notes after them.", "values": {"replaces": "O", "heat_of_solution_from_its_element_eV": -1.27, "chemical_potential_of_the_replaced_atom_for_that_heat_from_its_element_eV": -5.28, "heat_of_solution_at_saturation_eV": 1.7, "change_of_volume_Å3_per_solute_atom": 13.2}, "structure": {"cell": {"a": 2.892, "c": 14.132}, "sites": [["Ti", "4f", "1/3", "2/3", 0.5937], ["Al", "2c", "1/3", "2/3", 0.25], ["O", "2a", 0, 0, 0]], "relaxed_in": "r²SCAN", "starting_structure": "a calculated one, made by putting other elements into a structure from the Materials Project or the Crystallography Open Database and relaxing it with the learned potential PET-OMat"}, "ground_state": {"method": "r²SCAN", "program": "dft", "energy_above_hull_meV_per_atom": 64, "magnetic_order": "none"}, "notes_on_the_results": {"notes": ["Its heat of solution on O is −1.27 eV, counted from orthorhombic S₈ (space group Fddd), so dissolving it gives off heat. By these energies the host lies above a mixture of other phases, and so can't grow in equilibrium. The conditions that those would set stand in for its growth, and of them the one that favours the solute most is taken, with a chemical potential, counted from the element at 0 K, of −5.28 eV for O, in equilibrium with solid TiO from the Materials Project and solid Ti₂O from the Materials Project. The heat would be −0.78 eV on Al and 0.57 eV on Ti, in the growth that favours each. So those differences needn't be site preferences. The S prefers the site of O to that of Al by 0.49 eV where the host is grown poorest in O or Al or Ti. At saturation the heat on O is 1.70 eV, with chemical potentials, counted from the elements at 0 K, of −2.97 eV for S and −5.28 eV for O, in equilibrium with solid TiO from the Materials Project and solid TiS from the Materials Project. The higher the heat at saturation, the less dissolves. The host lies 64 meV per atom above its competing phases of other formulas, and is taken as level with them for the chemical potentials, which is a convention: setting them by the host and some of those phases could move a heat by many times that much.", "With the S on O, relaxing moves the nearest atoms: 6 Ti by 0.14 Å outwards. The S stays on the site, and as nearest neighbours has 6 Ti at 2.27 Å. By the cell's stress and the host's bulk modulus, each atom of S would swell the crystal by 13.2 Å³, or 103% of a mean atom's volume. For the fixed cell's strain, 0.05 eV has been taken off its energy there. For a large misfit, larger cells changed the heats by up to 0.2 eV in our three tests, and may change them by more. This state has no moments, and no run started with one on the solute.", "On Al the S would change the volume by −5.2 Å³, and has 6 Ti at 2.63 Å and 6 Al at 3.02 Å. On Ti it would change the volume by +3.9 Å³, ends 0.88 Å off the site, and has 3 Al at 2.36 to 2.66 Å, 2 Ti at 2.60 Å and 1 O at 2.69 Å.", "No site between the atoms was calculated. Each cell was relaxed again after the S had been pushed 0.3 Å off its place, so that no symmetry could hold it. That lowered the cell's energy by 0.06 eV for the lone S on Ti, and the results above are for that form. A lower form may still have been missed. Zero-point motion and the entropy of vibrations are left out."]}, "run_times": {"this_property": ["Choice of a supercell: 2 s on 16 vCPUs (Intel Xeon).", "r²SCAN single point, 3 runs (8 atoms, 1,728 k-points): 15 to 36 s each on 4 vCPUs (Intel Xeon), summing to 87 s.", "r²SCAN single point, 8 runs (96 atoms): from 32 s (18 k-points, spin-polarised) to 5.2 min (144 k-points) on 16 vCPUs (AMD EPYC), summing to 14 min.", "r²SCAN relaxation in a fixed cell, 10 runs (96 atoms, 18 k-points): from 16 s (4 steps) to 2.1 min (8 steps) on 16 vCPUs, summing to 9.6 min.", "Together these used 6.5 vCPU-hours.", "Its runs, timed or not, include those on the perfect crystal, but not any shared ones behind its elements' energies and its competing phases."]}}